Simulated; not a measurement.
{"formula": "PdAs2O6", "space_group": "Pmna", "property": "electric field gradients and quadrupole couplings", "method": {"name": "r²SCAN", "program": "dft", "known_error": "In our tests on 74 crystals, 83 quadrupole couplings of various elements lay typically 10% from the measured ones, and within 25% four times in five, though small ones can be far off."}, "notes": ["The gradients are for atoms at rest. Vzz is the tensor's principal value of largest size. A coupling is the size of eQVzz/h, for the isotope's tabulated quadrupole moment Q (Stone, IAEA, INDC(NDS)-0833, 2021). A site's number counts its element's sites in the structure's order.", "The remaining notes are on the crystal's structure and ground state.", "In our tests on compounds of Rh, Ir, Pd, Pt or Au with oxygen or a halogen, the gap in r²SCAN was typically 30 to 50% narrower than HSE06's, which may itself be too wide."], "caution": "Some of these results are doubtful; see the notes after them.", "structure": {"cell": {"a": 13.093, "b": 4.559, "c": 4.506}, "sites": [["Pd", "2a", 0, 0, 0], ["As", "4f", 0.1685, 0.5, 0], ["O", "4g", 0.25, 0.3227, 0.25], ["O", "8i", 0.108, 0.2452, 0.8042]], "relaxed_in": "r²SCAN", "starting_structure": "a guess, made by putting other elements into another crystal's structure, and relaxing or resizing it with learned potentials"}, "values": {"sites": {"Pd": {"Vzz_1e21_V_per_m2": null}, "As": {"Vzz_1e21_V_per_m2": -13.6, "asymmetry": 0.81, "Vzz_axis": "at 29° to its shortest bond (to O)", "isotope": "75As", "quadrupole_coupling_size_MHz": 102, "highest_NQR_line_MHz": 56.3}, "O1": {"Vzz_1e21_V_per_m2": 14.9, "asymmetry": 0.69, "isotope": "17O", "quadrupole_coupling_size_MHz": 9.25, "highest_NQR_line_MHz": 2.58}, "O2": {"Vzz_1e21_V_per_m2": 13.9, "asymmetry": 0.75, "isotope": "17O", "quadrupole_coupling_size_MHz": 8.6, "highest_NQR_line_MHz": 2.37}}}, "ground_state": {"method": "r²SCAN", "program": "dft", "energy_above_hull_meV_per_atom": 62, "magnetic_order": "none"}, "notes_on_the_results": {"notes": ["In 10²¹ V/m², Vzz comes out as −16.7 (asymmetry 0.01) at Pd. That isn't given as a value, since it's what is left of large parts that cancel, on which our codes have disagreed.", "By Löwdin's projections, As's p orbital along the axis of Vzz holds 0.64 electrons, and the two across it 0.66 each on average. These counts move charge from anions to cations, so they compare only between sites with like neighbours, and to about 0.03 electron. In our tests an imbalance of under 0.2 electron followed the gradient poorly.", "Where the asymmetry is near 1, Vzz's sign and axis say little.", "The remaining notes are on the crystal's structure and ground state.", "The crystal lies 62 meV per atom above another structure of this formula, one from the Materials Project in space group P-31m."]}, "run_times": {"this_property": ["r²SCAN single point with electric field gradients (18 atoms, 128 k-points): 16 s on 4 vCPUs (AMD EPYC).", "r²SCAN single point (18 atoms, 128 k-points): 29 s on 4 vCPUs (AMD EPYC).", "Together these used 3.0 vCPU-minutes."]}}